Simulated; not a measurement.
{"formula": "Pb2NiTeO6", "space_group": "Fm-3m", "property": "electric field gradients and quadrupole couplings", "method": {"name": "r²SCAN+U (U = 2.4 eV on Ni)", "program": "our DFT code", "known_error": "In our tests on 74 crystals, none a known magnet or with a U, 83 quadrupole couplings lay typically 10% from the measured ones, but small ones can be far off, and in four salts with nearly degenerate d orbitals Fe's Mössbauer splittings were mostly 1.6 to 3 times too large."}, "notes": ["The gradients are for atoms at rest. Vzz is the tensor's principal value of largest size. A coupling is the size of eQVzz/h, for the isotope's tabulated quadrupole moment Q (Stone, IAEA, INDC(NDS)-0833, 2021).", "Spin–orbit coupling is left out, which can move the gradients at and beside Pb and Te. In our tests it moved some heavy elements' by next to nothing, and Bi's in Bi₂Se₃ by over half.", "The gradient at Ni is less sure than the known error says. In our repeats of gradients over 0.3 × 10²¹ V/m² that passed our other checks, our DFT code's and VASP's sizes differed by over a quarter at 17 of 48 sites of Ni and 12 of 44 of Ir, against 4% of all others.", "We haven't compared a gradient at Pb with measurement, so the known error doesn't cover it.", "The gradients are those of the magnetic state, whose order, uneven filling of the orbitals or slight distortion can give a site a gradient or an asymmetry that the structure's symmetry forbids. Where it makes a site's atoms differ, the largest is given. An NQR line leaves out the hyperfine field of that order, which would split it.", "The remaining notes are on the crystal's structure and ground state.", "In our tests on oxides of divalent Mn or Ni, the gap in r²SCAN with a U was mostly too narrow, by up to 1.8 eV.", "r²SCAN+U can choose the wrong magnetic order, or give one to a crystal that really has none."], "structure": {"cell": {"a": 7.974}, "sites": [["Pb", "8c", 0.25, 0.25, 0.25], ["Ni", "4a", 0, 0, 0], ["Te", "4b", 0.5, 0.5, 0.5], ["O", "24e", 0.2589, 0, 0]], "relaxed_in": "r²SCAN+U (U = 2.4 eV on Ni)", "starting_structure": "a calculated one from the Open Quantum Materials Database"}, "values": {"sites": {"Pb": {"Vzz_1e21_V_per_m2": -0.099, "asymmetry": 0.0}, "Ni": {"Vzz_1e21_V_per_m2": -0.112, "asymmetry": 0.0, "isotope": "61Ni", "quadrupole_coupling_size_MHz": 0.439, "highest_NQR_line_MHz": 0.22}, "Te": {"Vzz_1e21_V_per_m2": 0.074, "asymmetry": 0.0}, "O": {"Vzz_1e21_V_per_m2": 11.6, "asymmetry": 0.0, "Vzz_axis": "along ⟨100⟩ (along its bonds to Ni and Te)", "isotope": "17O", "quadrupole_coupling_size_MHz": 7.16, "highest_NQR_line_MHz": 2.15}}}, "ground_state": {"method": "r²SCAN+U", "program": "our DFT code", "energy_above_hull_meV_per_atom": 53, "magnetic_order": "antiferromagnetic"}, "notes_on_the_results": {"notes": ["Among the atoms of O, Vzz lies along 3 different directions.", "By Löwdin's projections, O's p orbital along the axis of Vzz holds 1.52 electrons, and the two across it 1.79 each on average. These counts move charge from anions to cations, so they compare only between sites with like neighbours, and to about 0.03 electron. In our tests such counts followed large changes of a gradient, but not always those of about 10%."]}, "run_times": {"this_property": ["Our DFT code, r²SCAN+U single point with electric field gradients (20 atoms, 150 k-points, spin-polarised): 14 s on 16 vCPUs (Intel Xeon).", "Our DFT code, r²SCAN+U single point (20 atoms, 150 k-points, spin-polarised): 21 s on 16 vCPUs (Intel Xeon).", "Together these used 9.3 vCPU-minutes."]}}